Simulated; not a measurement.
{"formula": "Rb3Ag2NpBr9", "space_group": "P-3m1", "property": "orbital make-up of the electronic states", "method": {"name": "r²SCAN+U (U = 1 eV on Np), with Löwdin's projections of the states", "program": "dft", "known_error": "We haven't tested it with a U on an f shell, and without a U another choice of orbitals often changes a share by 10 to 60% of itself, and typically moves a centre by 0.1 eV, or by 0.3 for an early metal's d and 0.7 for a metal's p."}, "notes": ["The DFT code projects the states on free atoms' orbitals, made orthogonal by Löwdin's method, and our own script averages over energy, so counts and shares are approximate.", "A shell's centre is the mean energy of the middle 80% of its filled states, over all its element's atoms, and its marks are the means around their 10% and 90% points. Its count includes its share of the bonds, so a formally empty shell has one too.", "Energies are from the valence-band top, and states are counted down to −12 eV, or −17 for Rb 4p, Np 6d and Br 4p. A shell may have gaps between its marks, so its centre is a mean and needn't be a level. Weight in a distant band can pull a mark far out, and the centre too.", "The U lowers the filled states of the shell that it acts on and raises the empty ones, so these figures depend on its size.", "In reality the 5f states of Np are much changed by spin–orbit coupling and by correlation, which are left out, so their figures are only a rough guide.", "The shares of the highest filled and the lowest empty state are means over any states that are degenerate with them. Those within 0.3 eV can differ, since a flatter band nearby can outweigh that state.", "The rest of the states lies in shells that aren't named, such as most elements' outer s, or in no orbital, as between the atoms. Most metals' empty p shells aren't projected on, so their neighbours' counts and shares take in part of that weight.", "The d shell of Np is wide enough to take in part of the neighbours' states, so its weight in the filled states can be too high.", "These states are calculated without spin–orbit coupling, which would split Br 4p and Rb 4p.", "The remaining notes are on the crystal's structure and ground state.", "The ground state's moments on neptunium are the spins alone, without the orbital moments that spin–orbit coupling brings. The real moments on neptunium, and their order, may be quite different, or they may vanish.", "r²SCAN+U can choose the wrong magnetic order, or give one to a crystal that really has none."], "caution": "The crystal's structure or ground state is in some doubt; see the notes after the results.", "structure": {"cell": {"a": 7.907, "c": 9.84}, "sites": [["Rb", "1a", 0, 0, 0], ["Rb", "2d", "1/3", "2/3", 0.2693], ["Ag", "2d", "1/3", "2/3", 0.849], ["Np", "1b", 0, 0, 0.5], ["Br", "3e", 0.5, 0, 0], ["Br", "6i", 0.1649, 0.8351, 0.6638]], "relaxed_in": "r²SCAN+U (U = 1 eV on Np)", "starting_structure": "a calculated one from the Alexandria database"}, "values": {"filled_shells": {"Rb 4p": {"electrons_per_atom": 6.0, "centre_eV": -10.75, "lower_mark_eV": -10.8, "upper_mark_eV": -10.7}, "Ag 4d": {"electrons_per_atom": 9.9, "centre_eV": -2.59, "lower_mark_eV": -3.9, "upper_mark_eV": -1.1}, "Np 6d": {"electrons_per_atom": 2.2, "centre_eV": null, "lower_mark_eV": null, "upper_mark_eV": -2.5}, "Np 5f": {"electrons_per_atom": 3.9, "centre_eV": -2.23, "lower_mark_eV": -3.1, "upper_mark_eV": -1.4}, "Br 4p": {"electrons_per_atom": 5.5, "centre_eV": -2.57, "lower_mark_eV": -4.0, "upper_mark_eV": -1.3}}, "shares_within_0.3_eV_of_the_valence_band_top_percent": {"Br 4p": 57, "Ag 4d": 34, "Np 5f": 5, "Np 6d": 1, "the rest": 3}, "shares_within_0.3_eV_of_the_conduction_band_bottom_percent": {"Np 5f": 80, "Br 4p": 15, "Ag 4d": 2, "the rest": 2}, "shares_of_the_highest_filled_state_percent": {"Br 4p": 61, "Ag 4d": 35, "Np 5f": 3, "the rest": 2}, "shares_of_the_lowest_empty_state_percent": {"Np 5f": 85, "Br 4p": 11, "Ag 4d": 1, "the rest": 3}}, "ground_state": {"method": "r²SCAN+U", "program": "dft", "energy_above_hull_meV_per_atom": 38, "magnetic_order": "antiferromagnetic"}, "notes_on_the_results": {"notes": ["Part of Np 6d lies far down, among the s bands, which pull its lower mark down to −15.1 eV, and can pull its centre too, which comes out at −5.13 eV, so neither is given as a value.", "The highest energy at which Rb 4p holds most of the states is −10.66 eV, and the next band begins 5.70 eV above that.", "The remaining notes are on the crystal's structure and ground state.", "The electrons with a U may settle in several states, and this is the lowest that a search found in this cell.", "The ground state's band edges weren't searched for again with spin–orbit coupling, so its gap with that may be too wide."]}, "run_times": {"this_property": ["r²SCAN+U single point with density of states (30 atoms, 5×5×5 k-mesh, 8×8×8 k-mesh for the density of states, spin-polarised): 13 min on 16 vCPUs (Intel Xeon)."]}}